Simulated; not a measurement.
{"formula": "La2Ni2O5", "space_group": "C2/c", "property": "vacancy", "of": {"defect": "Ni vacancy", "site": ["Ni", "4a", 0, 0, 0], "charge": 0}, "method": {"name": "r²SCAN+U (U = 2.4 eV on Ni) supercell, relaxed in a fixed cell", "program": "dft"}, "notes": ["It is in an antiferromagnetic supercell of 72 atoms that repeats every 10.4 Å.", "With a U, the energy of elemental Ni has a shift that is fitted to measured formation enthalpies.", "In the compound the chemical potential of Ni is at most its element's, and wherever it is lower, the vacancy costs less by as much.", "Only the neutral defect was calculated, though in a crystal with a gap a charged one may cost less.", "An element's sites are numbered in the order in which the structure lists them.", "The remaining notes are on the crystal's structure and ground state.", "In our tests on oxides of divalent Mn or Ni, the gap in r²SCAN with a U was mostly too narrow, by up to 1.8 eV.", "r²SCAN+U can choose the wrong magnetic order, or give one to a crystal that really has none."], "caution": "The crystal's structure or ground state is in some doubt; see the notes after the results.", "values": {"formation_energy_with_its_atom_put_in_its_element_eV": 2.5, "element_as": "Ni's fitted energy", "change_of_net_moment_muB": 2.0}, "structure": {"cell": {"a": 7.837, "b": 7.805, "c": 7.513, "beta": 94.45}, "sites": [["La", "8f", 0.2483, 0.238, 0.2493], ["Ni", "4a", 0, 0, 0], ["Ni", "4b", 0, 0.5, 0], ["O", "4e", 0, 0.5561, 0.25], ["O", "8f", 0.0316, 0.2329, 0.4563], ["O", "8f", 0.2317, 0.0364, 0.9752]], "relaxed_in": "r²SCAN+U (U = 2.4 eV on Ni)", "starting_structure": "a calculated one from the Materials Project"}, "ground_state": {"method": "r²SCAN+U", "program": "dft", "energy_above_hull_meV_per_atom": 92, "magnetic_order": "antiferromagnetic"}, "notes_on_the_results": {"notes": ["Of the sites that DFT relaxed, the cheapest is Ni1.", "Relaxing moves the nearest atoms: 4 O by 0.09 to 0.30 Å outwards.", "The crystal's gap in r²SCAN+U is 2.29 eV, and the vacancy leaves 2.0 empty states in it, about 0.9 eV above the valence band. Further empty levels lie down to about 0.3 eV under the conduction band, and its filled levels lie up to about 0.1 eV above the valence band.", "If Ni's charge in the crystal is +2, as was assumed, its vacancy leaves two holes. A U can hold them on single atoms, so relaxations were started with them on chosen atoms, and with none chosen. In the lowest, they go partly to 2 Ni at 3.9 Å from the empty site. The moment within those atoms' spheres is 1.0 μB, against 1.6 in the crystal. Of the three starts, two ended in that state. The start on 1 Ni at 3.8 Å and 1 Ni at 5.2 Å ended with them partly on 2 Ni at 3.9 Å, 0.04 eV higher. No start put a lone hole on a single anion. Other placements may be lower.", "A learned potential (PET-OMat) gave DFT its first guesses, and found no other low minimum by pushing the atoms around this vacancy. Two further starting structures for DFT, on one of the sites, had a new bond between two of the vacancy's anions. Those gave no clearly lower form. Also relaxed: Ni2, 0.72 eV higher (its largest move is O's 0.29 Å); Ni1 from a starting structure with bonded anions, 1.25 eV higher (its largest move is O's 1.08 Å and its shortest new contact is O–O at 1.48 Å); Ni1 from a starting structure with bonded anions, 1.31 eV higher (its largest move is O's 1.30 Å and its shortest new contact is O–O at 1.47 Å).", "The remaining notes are on the crystal's structure and ground state.", "Another structure of this formula, one from the Materials Project in space group Ima2, lies 15 meV per atom below the crystal."]}, "run_times": {"this_property": ["The learned potential PET-OMat, relaxations of a supercell with a vacancy (71 atoms, 2 defect positions): 71 s on 16 vCPUs (Intel Xeon).", "r²SCAN+U relaxation in a fixed cell, 13 runs (8 k-points, spin-polarised): from 81 s (72 atoms, 5 steps) to 6.7 min (71 atoms, 14 steps) on 16 vCPUs (AMD EPYC), summing to 40 min.", "r²SCAN+U single point (18 atoms, 32 k-points, spin-polarised): 25 s on 4 vCPUs (AMD EPYC).", "r²SCAN+U single point, 2 runs (spin-polarised): 16 s (18 atoms, 64 k-points) and 96 s (71 atoms, 16 k-points) on 16 vCPUs (AMD EPYC).", "Together these used 12 vCPU-hours.", "Its runs, timed or not, include those on the perfect crystal, but not any shared ones behind its element's energy."]}}